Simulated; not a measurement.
{"formula": "Mg2C3", "space_group": "Pnnm", "property": "Raman spectrum", "method": {"name": "harmonic modes at Γ, from force constants, Born charges and Raman tensors by perturbation theory in r²SCAN, with Placzek's formula for a powder's areas at 532 nm and 300 K, off resonance", "program": "The DFT code, with our own scripts for the modes, their symmetries and their areas", "known_error": "In our tests on 40 insulators, half of 110 measured Raman lines were met within 1.4%, and nine in ten within 7%; the line of largest area was the one that is measured strongest in 8 of 10 crystals (whose spectra we took from memory), and no efficiency was set against a measured one."}, "notes": ["Strongest means of largest area. Widths aren't calculated, and a narrow line may stand taller.", "Only a few kinds of bond are examined in naming a mode's motion, so it may also stretch others.", "The remaining notes are on the crystal's structure and ground state.", "The gap in r²SCAN is typically 20 to 30% too narrow, by our tests."], "caution": "Some of these results are doubtful; see the notes after them.", "values": {"lines_allowed_by_symmetry": 12, "strongest_line_cm-1": 1216, "strongest_line_percent_of_area": 47, "strongest_line_efficiency_1e-9_per_cm_per_sr": 820, "total_efficiency_1e-9_per_cm_per_sr": 1700, "lines": [{"frequency_cm-1": 109, "symmetry": "B2g", "area_percent_of_strongest": 58, "kinetic_energy_and_motion": "Mg 69%, C 31%"}, {"frequency_cm-1": 177, "symmetry": "B3g", "area_percent_of_strongest": "<1", "kinetic_energy_and_motion": "Mg 67%, C 33%"}, {"frequency_cm-1": 228, "symmetry": "Ag", "area_percent_of_strongest": "<1", "kinetic_energy_and_motion": "Mg 97%"}, {"frequency_cm-1": 280, "symmetry": "Ag", "area_percent_of_strongest": 10, "kinetic_energy_and_motion": "Mg 79%, C 21%"}, {"frequency_cm-1": 314, "symmetry": "B1g", "area_percent_of_strongest": 4, "kinetic_energy_and_motion": "Mg 98%"}, {"frequency_cm-1": 360, "symmetry": "B1g", "area_percent_of_strongest": "<1", "kinetic_energy_and_motion": "Mg 79%, C 21%"}, {"frequency_cm-1": 427, "symmetry": "B2g", "area_percent_of_strongest": 11, "kinetic_energy_and_motion": "C 69%, Mg 31%; turns C₃ groups"}, {"frequency_cm-1": 427, "symmetry": "B3g", "area_percent_of_strongest": 2, "kinetic_energy_and_motion": "C 67%, Mg 33%; turns C₃ groups"}, {"frequency_cm-1": 435, "symmetry": "Ag", "area_percent_of_strongest": 12, "kinetic_energy_and_motion": "C 76%, Mg 24%; turns C₃ groups"}, {"frequency_cm-1": 515, "symmetry": "B1g", "area_percent_of_strongest": "<1", "kinetic_energy_and_motion": "C 77%, Mg 23%; turns C₃ groups"}, {"frequency_cm-1": 1216, "symmetry": "Ag", "area_percent_of_strongest": 100, "kinetic_energy_and_motion": "C 100%; stretches C–C symmetrically"}, {"frequency_cm-1": 1216, "symmetry": "B1g", "area_percent_of_strongest": 12, "kinetic_energy_and_motion": "C 100%; stretches C–C symmetrically"}], "optical_modes_by_where_symmetry_allows_them": {"Raman": "4Ag + 4B1g + 2B2g + 2B3g", "infrared": "2B1u + 5B2u + 5B3u", "neither Raman nor infrared": "3Au"}, "mean_electronic_permittivity": 5.14}, "structure": {"cell": {"a": 5.264, "b": 6.401, "c": 3.718}, "sites": [["Mg", "4g", 0.3917, 0.2089, 0], ["C", "2a", 0, 0, 0], ["C", "4g", 0.207, 0.8827, 0]], "relaxed_in": "r²SCAN", "starting_structure": "a calculated one from the Materials Project"}, "ground_state": {"method": "r²SCAN", "program": "dft", "energy_above_hull_meV_per_atom": 59, "magnetic_order": "none"}, "notes_on_the_results": {"notes": ["In the vibration at 1216 cm⁻¹, with the largest move of an atom taken as 0.1 Å, the first-order changes of length include +0.10 Å for C–C (1.32 Å long) and −0.10 to +0.02 Å for Mg–C (2.19 to 2.46 Å long, and changing most at 2.19).", "For the three strongest lines, the sites with at least 15% of the kinetic energy are: C2 (100%) in the Ag line at 1216 cm⁻¹; Mg (69%) and C2 (31%) in the B2g line at 109 cm⁻¹; C2 (100%) in the B1g line at 1216 cm⁻¹. An element's sites are numbered in the structure's order.", "With a least direct gap of only 2.98 eV in r²SCAN, the Raman strengths are rough, and in our test a gap of 1.2 eV gave ZnO the wrong strongest line. They grow fast as a gap narrows, so any error in the gap shows in them, and a laser of 2.33 eV that is near the real gap, or above it, gives other strengths, by resonance.", "A separate calculation of its harmonic spectrum, by frozen waves, found no imaginary mode at its own wavevectors."]}, "run_times": {"this_property": ["r²SCAN DFPT Γ-point phonons, permittivity and Born charges with their ground state (10 atoms, 120 k-points, further k-points of its own for the field's response): 36 s on 4 vCPUs (AMD EPYC).", "r²SCAN DFPT Raman tensors and χ⁽²⁾ with their ground state (10 atoms, 120 k-points, 240-point k-mesh for the density and further k-points of its own for the field's response): 43 s on 16 vCPUs (AMD EPYC).", "Together these used 14 vCPU-minutes."]}}